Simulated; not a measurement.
{"subject": "Segregation of P in place of Ir to the Σ5 (310)[001] symmetric tilt boundary of IrAl (CsCl type)", "series": ["Guests in place of Ir at the Σ5 (310)[001] symmetric tilt boundary of IrAl (CsCl type), in which the guest changes", "P in place of Ir at the grain boundaries of IrAl (CsCl type), in which the boundary changes"], "method": "Plane-wave PAW r²SCAN, at a cutoff of 570 eV, with no spin–orbit coupling, zero-point energy or entropy. The periodic cell has 156 sites and one guest for every 0.85 nm² of the boundary, 9.0 Å from its images. Its size is fixed, and its second boundary, whose atoms are held, is 12.8 Å away. The learned potential PET-MAD proposed forms at the boundary from 31 starts. r²SCAN relaxed 5 of those forms, mostly the likeliest to be lowest. The perfect crystal, in a cell of 128 sites, was searched likewise. Throughout, the perfect crystal included, the guest replaces one Ir atom. It may prefer another sort of site, which isn't compared here. A guest beside a vacancy wasn't tried, and a large one may lie lower there. Relaxations ran to 0.015 eV/Å, looser than the program's default, on 4 k-points with a Gaussian smearing of 0.25 eV. Each energy is a single point on 26 k-points, at a smearing of 0.15 eV, with a search for lower electronic states, extrapolated to no smearing. In those the program solves a few k-points and interpolates to the rest, which isn't its default, and the search's trials take a coarser mesh. The other cells' meshes are about as dense. The other methods are such single points on r²SCAN's lowest structures, scaled to their own volume of IrAl: PBEsol (330 eV, lengths × 0.9984) and RPBE (330 eV, lengths × 1.0128). Neighbours are an element's atoms up to 1.25 times as far as its nearest. A segregation energy is a form's energy less that of the guest's lowest form in the perfect crystal, so a negative one means that the boundary binds it. Whether the guest would dissolve or precipitate isn't tested.", "known_errors": "In our tests on 6 cases in conducting compounds, twice the area moved the lowest segregation energy by 0.03 eV on average (3% of the mean size, and at most 0.05 eV), and the change in the work of separation by 0.02 eV on average (2% of the mean size, and at most 0.03 eV). Harder searches on other potentials found a form over 0.05 eV lower, in the bulk or at the boundary, in 1 of 20 random cases, and on the faces in 1 of 20. The wider cells were of NiAl, RuAl and TiN, the searches were in those, ZrN and TaN, and neither had a silicide or an antisite. Perfect IrAl is barely stable against vacancies, and in r²SCAN slightly unstable. ", "lab_check": "Too few measurements could be compared to pass or fail our segregation energies in conducting compounds. Against the only one, a loosely measured free energy in NiAl, r²SCAN bound the guest too strongly, by 438% of the measured size.", "clean_boundary": {"method": "r²SCAN", "crystal": "CsCl type", "sigma": 5, "disorientation_deg": 36.87, "energy_J_m2": 1.369, "excess_volume_A": 0.5, "work_of_separation_J_m2": 3.67, "roomiest_hole_radius_A": 2.25, "roomiest_hole_radius_in_the_bulk_A": 1.67, "repeat_in_coincidence_cells": 1, "found_by": "A search of 1,011 trials on interatomic potentials, ranked by the learned PET-MAD, varied the grains' slide, the boundary's number of atoms and its repeat, at the crystal's composition. r²SCAN relaxed the lowest candidates, and this is the lowest of those that ended soundly, or the simplest that ties with it."}, "in_the_perfect_crystal": [{"form": "in place of Ir", "r²SCAN": {"site_without_the_guest": {"neighbours": "8 Al at a mean 2.59 Å and 6 Ir at a mean 2.99 Å", "Voronoi_volume_A3": 13.4}, "guest_to_neighbours_A": {"Al": [2.6, 2.6, 2.6, 2.6, 2.6, 2.6, 2.6, 2.6], "Ir": [3.01, 3.01, 3.01, 3.01, 3.01, 3.01]}, "guest_Voronoi_volume_A3": 13.6, "largest_move_of_the_host_A": 0.02, "guest_Bader_charge_e": -1.3}}], "at_the_boundary": [{"form": "off its site, on the plane, with one Ir site (the roomiest) left empty 2.3 Å away", "such_places_per_nm2": 3.53, "r²SCAN": {"site_without_the_guest": {"neighbours": "8 Al at a mean 2.67 Å and 6 Ir at a mean 3.16 Å", "Voronoi_volume_A3": 15.3}, "guest_off_that_site_A": 2.34, "guest_to_neighbours_A": {"Ir": [2.27, 2.28, 2.3, 2.37, 2.39], "Al": [2.43, 2.44]}, "guest_Voronoi_volume_A3": 13.6, "largest_move_of_the_host_A": 0.34, "guest_Bader_charge_e": -0.36, "segregation_energy_eV": -2.31}}, {"form": "off its site, 0.1 Å from the plane, with one Ir site left empty 2.0 Å away", "such_places_per_nm2": 7.06, "r²SCAN": {"site_without_the_guest": {"neighbours": "6 Al at a mean 2.58 Å and 5 Ir at a mean 2.88 Å", "Voronoi_volume_A3": 14.6}, "guest_off_that_site_A": 2.05, "guest_to_neighbours_A": {"Ir": [2.23, 2.27, 2.36, 2.37, 2.61], "Al": [2.36, 2.55]}, "guest_Voronoi_volume_A3": 13.4, "largest_move_of_the_host_A": 0.34, "guest_Bader_charge_e": -0.47, "segregation_energy_eV": -2.08}}, {"form": "in place of Ir, 1.6 Å from the plane", "such_places_per_nm2": 7.06, "r²SCAN": {"site_without_the_guest": {"neighbours": "8 Al at a mean 2.62 Å and 5 Ir at a mean 2.99 Å", "Voronoi_volume_A3": 14.1}, "guest_off_that_site_A": 0.85, "guest_to_neighbours_A": {"Al": [2.31, 2.43, 2.52, 2.79, 2.8, 2.85], "Ir": [2.45, 2.47]}, "guest_Voronoi_volume_A3": 14.6, "largest_move_of_the_host_A": 0.41, "guest_Bader_charge_e": -1.42, "segregation_energy_eV": -1.08}}, {"form": "in place of Ir, 3.1 Å from the plane (the tightest site)", "such_places_per_nm2": 7.06, "r²SCAN": {"site_without_the_guest": {"neighbours": "8 Al at a mean 2.60 Å and 6 Ir at a mean 3.02 Å", "Voronoi_volume_A3": 13.6}, "guest_off_that_site_A": 0.45, "guest_to_neighbours_A": {"Al": [2.39, 2.57, 2.58, 2.6, 2.69, 2.7, 2.82, 2.92], "Ir": [2.53, 2.59, 2.82]}, "guest_Voronoi_volume_A3": 13.5, "largest_move_of_the_host_A": 0.26, "guest_Bader_charge_e": -1.21, "segregation_energy_eV": -0.66}}], "lowest_form": {"segregation_energy_eV": {"r²SCAN": -2.31, "PBEsol": -1.93, "RPBE": -1.91}, "agreement": "The methods agree on the sign. In r²SCAN, PBEsol and RPBE the boundary binds the guest. They span 0.40 eV, or 17% of the largest."}, "cohesion": {"method": "The cell is parted at the weakest cut that was found for the clean boundary (others may be as weak) by 13 Å of vacuum, with a dipole correction, and relaxed. The change in the work of separation is the guest's energy on the faces less that in its lowest form at the boundary (Rice and Wang's measure), so a positive one strengthens it and a negative one embrittles it. This is ideal brittle parting, with no plasticity, and it matters only as far as the guest gathers there. r²SCAN relaxed 4 of the potential's forms on the faces.", "lab_check": "Too few measurements could be compared to pass or fail our changes to cohesion in conducting compounds. r²SCAN had the right sign for 0 of 2 guests that mechanical tests find to strengthen NiAl's boundaries, or for 2 of 2 with the guest left where the cut finds it. No other compound was checked.", "with_the_guest_in_its_lowest_form_on_or_just_under_either_face": {"form": "1.0 Å beneath the outermost plane of a face that ends in Al, though open to the vacuum, with one Ir site left empty 2.5 Å away", "r²SCAN": {"site_without_the_guest": {"neighbours": "6 Al at a mean 2.53 Å and 5 Ir at a mean 3.00 Å"}, "guest_off_that_site_A": 2.47, "guest_to_neighbours_A": {"Ir": [2.32, 2.37, 2.4], "Al": [2.7, 3.0, 3.09]}, "largest_move_of_the_host_A": 0.17, "guest_Bader_charge_e": -0.14, "change_in_work_function_eV": -0.14, "segregation_energy_eV": -4.11}, "change_in_work_of_separation_eV_per_guest": {"r²SCAN": -1.8, "PBEsol": -1.73, "RPBE": -1.63}, "at_this_coverage": {"r²SCAN": {"J_m2": -0.34, "percent_of_the_clean_work": -9.2}}, "agreement": "The methods agree on the sign. In r²SCAN, PBEsol and RPBE it lowers the work of separation of the boundary. They span 0.17 eV, or 9% of the largest."}, "with_the_guest_left_where_that_cut_finds_it": {"form": "1.1 Å beyond the outermost plane of a face that ends in Al, with one Ir site left empty on the other face", "r²SCAN": {"site_without_the_guest": {"neighbours": "6 Al at a mean 2.53 Å and 4 Ir at a mean 2.97 Å"}, "guest_to_neighbours_A": {"Al": [2.34], "Ir": [2.35, 2.35]}, "largest_move_of_the_host_A": 0.59, "guest_Bader_charge_e": -0.59, "change_in_work_function_eV": 0.14, "segregation_energy_eV": -3.06}, "change_in_work_of_separation_eV_per_guest": {"r²SCAN": -0.76, "PBEsol": -0.68, "RPBE": -0.79}, "at_this_coverage": {"r²SCAN": {"J_m2": -0.14, "percent_of_the_clean_work": -3.9}}, "agreement": "The methods agree on the sign. In r²SCAN, PBEsol and RPBE it lowers the work of this parting, which isn't the easiest. They span 0.11 eV, or 14% of the largest."}}, "structure": {"about": "The lowest form at the boundary, relaxed in r²SCAN, in Å, from the guest outwards. The boundary is normal to z.", "cell": [[8.981, 0.0, 0.0], [0.0, 9.467, 0.0], [0.0, 0.0, 25.613]], "atoms": "P 0.00 0.00 0.00; Ir -1.38 1.14 -1.38; Ir -1.39 1.17 1.38; Ir 1.45 -1.78 -0.14; Ir 1.59 1.12 -1.35; Ir 1.57 1.18 1.35; Al 0.08 -0.81 2.29; Al 0.06 -0.85 -2.28; Al 0.10 3.15 0.00; Al -2.90 -0.82 -1.96; Al -2.92 -0.80 1.95; Al 0.14 -3.52 1.33; Al 3.10 -0.77 2.00; Al 0.08 2.08 -3.14; Al 0.08 2.12 3.14; Al 3.12 -0.79 -2.05; Al 0.10 -3.58 -1.35; Al -2.89 2.97 0.00; Al 3.08 2.98 0.00; Ir -1.43 -2.64 3.14; Ir -1.43 0.17 4.11; Ir -1.43 0.14 -4.11; Ir -1.44 -2.67 -3.16; Ir 1.59 0.16 4.10; Ir 1.59 0.13 -4.10; Ir 1.60 -2.64 3.18; Ir 1.60 -2.68 -3.17; Ir -1.43 3.99 -2.05; Ir -4.39 1.14 -1.32; Ir -4.40 1.17 1.32; Ir -1.42 4.04 2.03; Ir 1.59 3.93 -2.12; Al -2.93 2.06 -3.14; Al -2.93 2.10 3.13; Ir 1.59 3.99 2.11; Al -2.97 -3.54 1.31; Al -2.96 -3.58 -1.32; Ir -4.45 -1.90 -0.04; Al 3.11 2.04 -3.14; Al 3.05 -3.56 1.31; Al 3.11 2.07 3.14; Al 3.08 -3.63 -1.32; Al 0.07 -1.74 5.04; Al 0.07 -1.76 -5.05; Ir -4.41 0.14 4.09; Ir -1.42 2.97 -5.03; Ir -4.40 0.12 -4.10; Ir -1.42 3.00 5.02; Ir -4.43 -2.64 3.15; Al 0.08 1.08 5.95; Ir -4.42 -2.67 -3.15; Ir 1.58 2.97 -5.03; Al 0.08 1.06 -5.96; Al -2.91 -1.73 5.02; Ir 1.58 2.99 5.03; Al -2.91 -1.76 -5.03; Al 0.07 -4.59 4.02; Al 0.07 -4.62 -4.03; Al 3.08 -1.73 5.04; Al 3.08 -1.75 -5.04; Ir -4.42 3.94 -2.13; Ir -4.42 3.98 2.11; Al -2.92 1.08 5.96; Al -2.92 1.06 -5.97; Al -2.91 -4.60 4.02; Al -2.91 -4.63 -4.03; Al 3.09 1.08 5.96; Al 3.09 1.06 -5.96; Al 3.08 -4.60 4.04; Al 3.08 -4.63 -4.04; Ir -1.42 -0.82 6.93; Ir -1.42 -3.66 5.95; Ir -1.42 -0.84 -6.94; Ir -1.42 -3.68 -5.96; Ir 1.58 -0.82 6.93; Ir 1.58 -0.84 -6.93; Ir 1.58 -3.67 -5.95; Ir 1.58 -3.66 5.96; Ir -4.41 2.97 -5.04; Ir -4.41 2.99 5.04; Al 0.08 3.90 -6.92; Al 0.08 3.92 6.92; Ir -1.42 2.01 7.84; Ir -1.41 1.99 -7.84; Ir 1.58 2.01 7.84; Ir 1.58 1.99 -7.84; Ir -4.41 -3.65 5.95; Ir -4.41 -0.83 6.94; Ir -4.41 -3.67 -5.95; Ir -4.41 -0.85 -6.94; Al 0.08 -2.75 7.84; Al 0.08 -2.77 -7.85; Al -2.91 3.91 -6.93; Al -2.91 3.92 6.92; Al 3.07 3.91 -6.93; Al 3.07 3.92 6.92; Al -2.91 -2.75 7.84; Al -2.91 -2.77 -7.85; Al 0.08 0.12 8.83; Al 0.08 0.11 -8.83; Al 3.07 -2.75 7.84; Al 3.07 -2.77 -7.85; Ir -4.41 2.01 7.84; Ir -4.41 1.99 -7.85; Al -2.91 0.12 8.83; Al -2.91 0.11 -8.84; Al 3.07 0.12 8.83; Al 3.07 0.11 -8.83; Ir -1.42 -1.85 9.73; Ir -1.42 -1.85 -9.74; Ir -1.42 -4.62 8.78; Ir -1.42 -4.63 -8.79; Ir 1.58 -1.85 9.73; Ir 1.58 -1.86 -9.74; Ir 1.58 -4.62 8.78; Ir 1.58 -4.63 -8.78; Al 0.08 2.93 9.73; Al 0.08 2.93 -9.74; Al -2.91 2.93 9.74; Al -2.91 2.93 -9.74; Al 3.07 2.93 9.74; Al 3.07 2.93 -9.74; Ir -4.41 -1.85 9.74; Ir -4.41 -1.86 -9.74; Ir -4.41 -4.62 8.78; Ir -4.41 -4.63 -8.78; Ir -1.42 1.01 10.73; Ir -1.41 1.01 -10.73; Ir 1.58 1.01 10.72; Ir 1.58 1.01 -10.73; Al 0.08 -3.74 10.85; Al 0.08 -3.74 -10.85; Al 0.08 -0.89 11.50; Al 0.08 -0.89 -11.51; Ir -4.41 1.01 10.73; Ir -4.41 1.01 -10.73; Al -2.91 -3.74 10.85; Al -2.91 -3.74 -10.85; Al 3.07 -3.74 10.85; Al 3.07 -3.74 -10.85; Al -2.91 -0.89 11.50; Al -2.91 -0.89 -11.51; Al 3.07 -0.89 11.50; Al 3.07 -0.89 -11.51; Ir -1.42 3.80 11.51; Ir -1.42 3.80 -11.52; Ir 1.58 3.80 11.51; Ir 1.58 3.80 -11.52; Ir -4.41 3.80 11.51; Ir -4.41 3.80 -11.52; Al 0.08 1.94 12.80; Ir -1.42 -2.63 12.80; Ir 1.58 -2.63 12.80; Al -2.91 1.94 12.80; Al 3.07 1.94 12.80; Ir -4.41 -2.63 12.80"}, "run_times": ["relaxations with the learned potential PET-MAD, which propose the guest's sites, 3 runs (128 to 156 atoms): 55 to 169 s each on 16 vCPUs (AMD EPYC).", "r²SCAN relaxation, 9 runs (128 to 156 atoms): 139 to 603 s each on 8 vCPUs (AMD EPYC).", "r²SCAN single point, with a search for lower electronic states, in the DFT code, 6 runs (128 to 156 atoms): 34 to 68 s each on one H200.", "PBEsol stresses of the perfect crystal, for its lattice, in the DFT code (2 atoms): 8 s on 16 vCPUs (AMD EPYC).", "PBEsol single point, with a search for lower electronic states, in the DFT code, 5 runs (128 to 156 atoms): 16 to 23 s each on one H200.", "RPBE stresses of the perfect crystal, for its lattice, in the DFT code (2 atoms): 8 s on 16 vCPUs (AMD EPYC).", "RPBE single point, with a search for lower electronic states, in the DFT code, 6 runs (128 to 156 atoms): 17 to 29 s each on one H200.", "r²SCAN single point, with a search for lower electronic states, in the DFT code, 4 runs (156 atoms): 648 to 986 s each on 16 vCPUs (AMD EPYC, Intel Xeon).", "PBEsol single point, with a search for lower electronic states, in the DFT code (156 atoms): 258 s on 16 vCPUs (AMD EPYC).", "RPBE single point, with a search for lower electronic states, in the DFT code (156 atoms): 288 s on 16 vCPUs (AMD EPYC).", "r²SCAN relaxation (156 atoms): 204 s on 16 vCPUs (AMD EPYC).", "r²SCAN relaxation, 6 runs (156 atoms): 12 to 15 s each on one H200.", "PBEsol single point, with a search for lower electronic states, in the DFT code (156 atoms): 28 s on one H100."]}